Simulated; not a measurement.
{"formula": "AgSnAsTe3", "space_group": "P2_1/m", "property": "relaxed structure and formation energy", "method": {"name": "r²SCAN+rVV10", "program": "dft"}, "notes": ["A learned potential took the relaxation's first steps, and DFT finished it. No distortion of lower symmetry was looked for, except any that an order of spins or orbitals brings, so the crystal may be unstable against one.", "The values with spin–orbit coupling rest on a further run, with no atom moved. All the others leave it out.", "The hull is built from a list of measured and predicted phases of these elements, in the same method. Most of those were relaxed by a learned potential and then loosely by DFT, which in a few left the potential's cell as it was.", "In our tests the cohesive energies of 22 transition metals missed by 0.4 eV per atom on average, and a compound carries its elements' errors in proportion.", "A label such as Te1 counts that element's sites, in the structure's order.", "Our list of phases has no other structure of this formula, so none was compared.", "r²SCAN+rVV10 puts Cu's and Ag's filled d levels too high, so such a compound's gap is typically 0.6 to 1.1 eV too narrow, and can close."], "caution": "Some of these results are doubtful; see the notes after them.", "structure": {"cell": {"a": 8.567, "b": 4.177, "c": 9.691, "beta": 102.17}, "sites": [["Ag", "2e", 0.07, 0.25, 0.0906], ["Sn", "2e", 0.2111, 0.25, 0.7796], ["As", "2e", 0.6828, 0.25, 0.6139], ["Te", "2e", 0.1002, 0.25, 0.3812], ["Te", "2e", 0.5656, 0.25, 0.338], ["Te", "2e", 0.7236, 0.25, 0.9823]], "relaxed_in": "r²SCAN+rVV10", "before_relaxation": {"source": "a calculated one from the Alexandria database", "space_group": "P2_1/m", "cell": {"a": 8.666, "b": 4.227, "c": 9.738, "beta": 100.96}, "sites": [["Ag", "2e", 0.0679, 0.25, 0.0942], ["Sn", "2e", 0.2007, 0.25, 0.7794], ["As", "2e", 0.6772, 0.25, 0.6183], ["Te", "2e", 0.1055, 0.25, 0.3859], ["Te", "2e", 0.5683, 0.25, 0.3406], ["Te", "2e", 0.7274, 0.25, 0.9819]]}}, "values": {"formation_energy_eV_per_atom": -0.07, "energy_above_hull_meV_per_atom": 70, "cohesive_energy_eV_per_atom": 2.94, "band_gap_eV": 0.43, "gap_is_direct": false, "least_direct_gap_eV": 0.66, "density_g_per_cm3": 6.7, "volume_Å3_per_atom": 28.25, "magnetic_order": "none", "formation_energy_with_spin_orbit_eV_per_atom": -0.064, "band_gap_with_spin_orbit_eV": 0.37, "least_direct_gap_with_spin_orbit_eV": 0.62, "dimensions_of_bonding": 3, "is_polar": false, "nearest_neighbours_Å": {"As–Te": 2.65, "Ag–Te": 2.77, "Sn–Te": 3.07}, "neighbours": {"Ag": "4 Te (1 at 2.77, 2 at 2.92 and 1 at 2.93 Å), 2 Ag at 2.83 Å and 3 Sn (1 at 3.48 and 2 at 3.61 Å) [AgTe₄ tetrahedron, angles 91 to 122°]", "Sn": "6 Te (2 at 3.07, 2 at 3.20 and 2 at 3.49 Å) and 3 Ag (1 at 3.48 and 2 at 3.61 Å) [1 more Te at 3.78 Å]", "As": "5 Te (1 at 2.65, 2 at 2.79 and 2 at 3.09 Å)", "Te1": "1 Ag at 2.77 Å, 2 As at 2.79 Å and 2 Sn at 3.49 Å", "Te2": "3 As (1 at 2.65 and 2 at 3.09 Å) and 2 Sn at 3.20 Å", "Te3": "3 Ag (2 at 2.92 and 1 at 2.93 Å) and 2 Sn at 3.07 Å"}, "lowest_mixture_of_other_formulas": [{"formula": "AgSnTe2", "space_group": "R-3m", "share_of_atoms": 0.667, "formation_energy_eV_per_atom": -0.208, "structure_is_by_analogy": true}, {"formula": "As2Te3", "space_group": "C2/m", "share_of_atoms": 0.278, "formation_energy_eV_per_atom": -0.007, "structure_is_from": "the Materials Project"}, {"formula": "As", "share_of_atoms": 0.056}], "energy_above_that_mixture_meV_per_atom": 70}, "notes_on_the_results": {"notes": ["With a gap as narrow as this crystal's, r²SCAN+rVV10 can put the wrong valley lowest, as it does in Ge.", "Through its 2 As, Te1 shares an edge with 1 Te, and corners with 6 Te (Te–As–Te 97 to 169°). Through its 3 As, Te2 shares edges with 3 Te, and corners with 6 Te (Te–As–Te 85 to 169°). That count leaves out Ag and Sn.", "The strongest bonds, judged by their lengths, form a three-dimensional network, which would be layers without the As–Te bonds of 3.09 Å or more.", "The formation energy is relative to fcc Ag, grey Sn, grey As and trigonal Te.", "No moments survive from a start with parallel spins.", "The band gap is indirect, from a point near k = (0.16, 0.05, −0.23) to a point near k = (0, 0.44, 0.17). The least direct gap lies at a point near k = (0.16, 0, 0.43). Here k is in the reciprocal axes of the conventional cell."], "on_the_method": {"known_error": "On compounds with a large volume per atom in our tests, it missed measured formation enthalpies by 0.06 eV per atom and volumes by 1.7% on average. Its competing phases and elements may have used any of our builds. Put on one zero, their energies agreed within 0.13 meV per atom in nine of ten, but about one magnetic run in fifty ended in another state."}}, "run_times": {"relaxation_and_ground_state": ["The learned potential PET-MAD, first guess at the structure, which DFT may not use (12 atoms): 14 s on 4 vCPUs (AMD EPYC).", "r²SCAN+rVV10 single point, 2 runs (12 atoms): 11 s (36 k-points) and 21 s (30 k-points, spin-polarised) on 4 vCPUs (AMD EPYC).", "r²SCAN+rVV10 single point (12 atoms, 144 k-points): 10 s on 16 vCPUs (AMD EPYC).", "r²SCAN+rVV10 relaxation, 2 runs (12 atoms): 17 s (120 k-points, 4 steps) and 20 s (60 k-points, 10 steps) on 16 vCPUs (AMD EPYC).", "r²SCAN+rVV10 single point with band energies, 4 runs (12 atoms, 72 k-points): from 12 s (bands at 63 k-points) to 21 s (bands at 137 k-points) on 16 vCPUs (AMD EPYC), summing to 58 s.", "r²SCAN+rVV10+SOC single point with band energies (12 atoms, 36 k-points, bands at 16 k-points): 17 s on 16 vCPUs (AMD EPYC).", "Together these used 36 vCPU-minutes."]}}